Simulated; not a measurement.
{"formula": "Li6CuB4O10", "space_group": "P1", "property": "relaxed structure and formation energy", "method": {"name": "r²SCAN", "program": "dft", "known_error": "On oxides and halides in our tests, it missed measured formation enthalpies by 0.07 eV per atom and volumes by 1% on average. Its competing phases and elements may have used any of our builds. Put on one zero, their energies agreed within 0.13 meV per atom in nine of ten, but about one magnetic run in fifty ended in another state."}, "notes": ["The hull is built from a list of measured and predicted phases of these elements, in the same method. Most of those were relaxed by a learned potential and then loosely by DFT, which in a few left the potential's cell as it was.", "In our tests the cohesive energies of 22 transition metals missed by 0.4 eV per atom on average, and a compound carries its elements' errors in proportion.", "A label such as Li1 counts that element's sites, in the structure's order.", "The formation energy is relative to bcc Li, fcc Cu, α-rhombohedral B and O₂ molecules.", "A real form can lie above another if it is made at high pressure or temperature. DFT can also misrank two forms, as r²SCAN puts rutile above anatase, and hcp Co above bcc.", "r²SCAN can choose the wrong magnetic order, or give one to a crystal that really has none."], "caution": "Some of these results are doubtful; see the notes after them.", "structure": {"cell": {"a": 4.689, "b": 6.274, "c": 7.202, "alpha": 80.88, "beta": 71.39, "gamma": 76.6}, "sites": [["Li", "1a", 0, 0, 0], ["Li", "1a", 0.0281, 0.5998, 0.1906], ["Li", "1a", 0.0776, 0.4661, 0.904], ["Li", "1a", 0.5846, 0.2615, 0.8425], ["Li", "1a", 0.6532, 0.7758, 0.7819], ["Li", "1a", 0.8766, 0.4643, 0.5646], ["Cu", "1a", 0.8843, 0.9554, 0.4025], ["B", "1a", 0.2666, 0.1688, 0.6193], ["B", "1a", 0.353, 0.6477, 0.5507], ["B", "1a", 0.4153, 0.239, 0.2398], ["B", "1a", 0.5209, 0.7458, 0.178], ["O", "1a", 0.0229, 0.2285, 0.7775], ["O", "1a", 0.0476, 0.7188, 0.5718], ["O", "1a", 0.2108, 0.2489, 0.436], ["O", "1a", 0.2314, 0.8384, 0.1726], ["O", "1a", 0.3036, 0.3464, 0.0934], ["O", "1a", 0.4602, 0.5532, 0.7036], ["O", "1a", 0.5425, 0.0529, 0.6357], ["O", "1a", 0.5765, 0.6592, 0.3631], ["O", "1a", 0.7059, 0.128, 0.2134], ["O", "1a", 0.7723, 0.7213, 0.019]], "relaxed_in": "r²SCAN", "before_relaxation": {"source": "a measured one from the Crystallography Open Database", "space_group": "P1", "cell": {"a": 4.813, "b": 6.429, "c": 7.022, "alpha": 83.37, "beta": 71.62, "gamma": 73.36}, "sites": [["Li", "1a", 0, 0, 0], ["Li", "1a", 0.03, 0.621, 0.222], ["Li", "1a", 0.11, 0.536, 0.88], ["Li", "1a", 0.61, 0.3032, 0.8206], ["Li", "1a", 0.687, 0.8166, 0.7808], ["Li", "1a", 0.892, 0.532, 0.51], ["Cu", "1a", 0.9023, 0.9866, 0.4005], ["B", "1a", 0.267, 0.202, 0.628], ["B", "1a", 0.358, 0.7, 0.557], ["B", "1a", 0.417, 0.275, 0.244], ["B", "1a", 0.522, 0.768, 0.18], ["O", "1a", 0.025, 0.249, 0.7855], ["O", "1a", 0.065, 0.77, 0.5701], ["O", "1a", 0.2257, 0.2683, 0.4359], ["O", "1a", 0.256, 0.8698, 0.1617], ["O", "1a", 0.316, 0.371, 0.0917], ["O", "1a", 0.483, 0.6089, 0.7052], ["O", "1a", 0.5682, 0.1035, 0.632], ["O", "1a", 0.595, 0.6957, 0.3634], ["O", "1a", 0.724, 0.172, 0.2084], ["O", "1a", 0.774, 0.715, 0.0157]]}}, "values": {"formation_energy_eV_per_atom": -2.302, "energy_above_hull_meV_per_atom": 43, "cohesive_energy_eV_per_atom": 5.47, "band_gap_eV": 1.9, "gap_is_direct": false, "least_direct_gap_eV": 2.45, "density_g_per_cm3": 2.63, "volume_Å3_per_atom": 9.26, "magnetic_order": "ferromagnetic", "kind_of_order_is_decided_in_this_method": false, "net_moment_μB_per_formula_unit": 1.0, "dimensions_of_bonding": 3, "is_polar": true, "nearest_neighbours_Å": {"B–O": 1.34, "Li–O": 1.85, "Cu–O": 1.89}, "neighbours": {"Li1": "4 O (3 at 1.85 to 1.97 and 1 at 2.22 Å) [LiO₄, with angles of 90 to 142°]", "Li2 and Li5": "4 O at 1.87 to 2.07 Å [LiO₄, with angles of 72 to 134°; more O from 2.75 Å]", "Li3": "4 O (1 at 1.94, 2 at 1.97 and 1 at 2.04 Å) [LiO₄, with angles of 91 to 129°; 1 more O at 2.68 Å]", "Li4": "4 O at 1.92 to 2.21 Å [LiO₄, with angles of 93 to 130°]", "Li6": "5 O at 1.88 to 2.35 Å", "Cu": "6 O (4 at 1.89 to 2.01 and 2 at 2.70 to 2.73 Å) and 3 Li (1 at 2.74, 1 at 2.75 and 1 at 2.76 Å) [CuO₄ square, angles 86 to 96°; 2 more O at 3.22 to 3.29 Å]", "B1, B2, B3 and B4": "3 O at 1.34 to 1.44 Å", "O1 and O6": "1 B at 1.35 to 1.36 Å and 4 Li at 1.88 to 2.12 Å", "O2 and O4": "1 B at 1.36 Å, 1 Cu at 1.94 to 2.01 Å and 2 Li at 1.92 to 1.98 Å", "O3": "2 B at 1.42 and 1.43 Å (130° apart), 1 Li at 1.90 Å and 1 Cu at 2.73 Å", "O5": "1 B at 1.34 Å and 3 Li (1 at 1.87 and 2 at 1.94 Å)", "O7": "1 B at 1.36 Å, 2 Li at 1.94 and 2.21 Å and 1 Cu at 1.98 Å", "O8": "2 B at 1.42 and 1.44 Å (127° apart), 2 Li at 2.07 and 2.35 Å and 1 Cu at 2.70 Å", "O9": "1 B at 1.35 Å, 1 Li at 1.85 Å and 1 Cu at 1.89 Å", "O10": "1 B at 1.35 Å and 4 Li (3 at 1.92 to 1.97 and 1 at 2.22 Å)"}, "shortest_distances_of_other_pairs_Å": {"Li–Li": 2.27, "Li–B": 2.37, "Cu–B": 2.92}, "lowest_mixture_of_other_formulas": [{"formula": "LiBO2", "space_group": "I-42d", "share_of_atoms": 0.571, "formation_energy_eV_per_atom": -2.562, "structure_is_from": "the Materials Project"}, {"formula": "Li3BO3", "space_group": "P2_1/c", "share_of_atoms": 0.333, "formation_energy_eV_per_atom": -2.42, "structure_is_from": "the Materials Project"}, {"formula": "CuO", "space_group": "C2/c", "share_of_atoms": 0.095, "formation_energy_eV_per_atom": -0.771, "structure_is_from": "the Materials Project"}], "energy_above_that_mixture_meV_per_atom": 43}, "measured": ["Measured at 153 K: a = 4.813 Å, b = 6.429 Å, c = 7.022 Å, α = 83.37°, β = 71.62° and γ = 73.36° (Pan et al., Journal of the American Chemical Society, 2006; COD 4101578). The relaxed volume is 1.5% smaller. In the measured cell, the relaxed fractional coordinates put the farthest atom 0.39 Å from its measured place. One Li atom's nearest neighbours in the measured crystal include Li at 1.99 Å, and in the relaxed one those two lie 2.61 Å apart.", "Measured: volume 9.40 Å³/atom (153 K, diffraction)."], "notes_on_the_results": {"notes": ["DFT reaches this structure both by itself and after a learned potential has taken the relaxation's first steps. No distortion of lower symmetry was looked for, except any that an order of spins or orbitals brings, so the crystal may be unstable against one.", "Another state ties with parallel spins, which are shown by convention.", "The lowest orders that were compared lie within 1 meV per magnetic atom of each other, so in this method the crystal would order only below about 10 K, if at all, unless other pairs of spins couple more strongly.", "The crystal's relaxation moved far from the starting structure.", "Through its 4 to 5 O, each Li shares edges with 1 to 2 Li, 0 to 1 Cu and 0 to 2 B, and corners with 3 to 7 Li (Li–O–Li 72 to 159°), 0 to 1 Cu and 3 to 4 B. Through its 6 O, Cu shares edges with 4 Li, and corners with 2 Li and 8 B. Through its 3 O, B1 shares an edge with 1 Li, and corners with 5 Li, 2 Cu and 1 B (B–O–B 130°). Through their 3 O, B2 and B4 each share an edge with 1 Li, and corners with 6 Li, 2 Cu and 1 B (B–O–B 127°). Through its 3 O, B3 shares corners with 5 Li, 2 Cu and 1 B (B–O–B 130°).", "Another structure of this formula, one from the Materials Project in space group P-1, lies 32 meV per atom below the crystal. That structure has a formation energy of −2.333 eV per atom and 9.5 Å³ per atom, and is listed with 21 atoms in its primitive cell. On its own mesh of k-points, that structure's gap is 1.9 eV in r²SCAN (a full calculation may find another magnetic order, and a gap that differs by about 1 eV).", "The magnetic order is undecided, since the lowest states are too close to rank with confidence.", "The band gap runs from the top of the valence bands at the zone-boundary point k = (0, 0, 0.5) in the majority spin to the bottom of the conduction bands at the zone-boundary point k = (0, 0.5, 0) in the other. The least direct gap within one spin lies at the zone-boundary point k = (0.5, 0.5, 0.5). Here k is in the reciprocal axes of the conventional cell.", "Without a U, the gap in r²SCAN of a compound with moments on an open d shell can be several times too narrow."]}, "run_times": {"relaxation_and_ground_state": ["The learned potential PET-MAD, first guess at the structure, which DFT may not use (21 atoms): 11 s on 4 vCPUs (Intel Xeon).", "r²SCAN single point, 15 runs (spin-polarised): from 9 s (21 atoms, 60 k-points, light settings) to 51 s (42 atoms, 112 k-points) on 16 vCPUs (AMD EPYC), summing to 3.9 min.", "r²SCAN single point (21 atoms, 60 k-points, light settings): 12 s on 4 vCPUs (AMD EPYC).", "r²SCAN relaxation, 2 runs (21 atoms, spin-polarised): 16 s (36 k-points, 7 steps) and 17 s (60 k-points, 6 steps) on 16 vCPUs (AMD EPYC).", "r²SCAN single point with band energies, 2 runs (21 atoms, 224 k-points, spin-polarised): 44 s (bands at 185 k-points) and 47 s (bands at 111 k-points) on 16 vCPUs (AMD EPYC).", "Together these used 96 vCPU-minutes."]}}